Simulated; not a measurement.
{"formula": "BaOsF6", "space_group": "R-3", "property": "phonon spectrum", "method": {"name": "harmonic phonons by finite displacements in r²SCAN", "program": "Our DFT code for the forces and phonopy 4.13 for the interpolation, with our own scripts for the force constants and sums", "known_error": "In our tests of r²SCAN, 11 of 136 crystals with a measured structure had an imaginary mode, and in 7 crystals whose lowest mode was at 20i to 73i cm⁻¹, VASP's lay within 9 cm⁻¹ of it."}, "notes": ["The force constants are from frozen waves at 4 distinct wavevectors, on a superlattice that is at least 9 Å across.", "The LO–TO splitting is from Born charges and ε∞ found by perturbation theory in our DFT code with PBEsol+U, on the crystal as relaxed in PBEsol+U, with a U of 2.5 eV on Os, so the longitudinal modes and the highest frequency are less sure than the rest.", "The zone's boundary is listed only where a wave doubles the cell.", "The dispersion's lines are in the reciprocal axes of the conventional cell, and run from Γ up to the wave that doubles the primitive cell. A point with * is interpolated, which is least sure for the lowest branches, and can make a real mode imaginary. At ζ = 0 the longitudinal modes have their shift for that direction. On a superlattice under 10 Å across, a low mode with * can be off by half or more, as one was in our test of HfVGe.", "A negative frequency is an imaginary one.", "Wavevectors q are in the reciprocal axes of the conventional cell. After ≡ comes the shortest equivalent one.", "The values leave out spin–orbit coupling.", "The remaining notes are on the crystal's structure and ground state.", "With spin–orbit coupling a gap in r²SCAN is usually too narrow, so it needn't be nearer the real one than the gap without.", "The magnetic orders were compared without spin–orbit coupling, which is strong on Os, and can change which is lowest.", "r²SCAN can choose the wrong magnetic order, or give one to a crystal that really has none."], "caution": "Some of these results are doubtful; see the notes after them.", "structure": {"cell": {"a": 7.445, "c": 7.173}, "sites": [["Ba", "3a", 0, 0, 0], ["Os", "3b", 0, 0, 0.5], ["F", "18f", 0.0706, 0.2363, 0.6621]], "relaxed_in": "r²SCAN", "starting_structure": "a calculated one from the Open Quantum Materials Database"}, "values": {"has_imaginary_modes": true, "most_imaginary_frequency_cm-1": -401, "most_imaginary_at": "q = (1/2, 0, 1/2)", "highest_frequency_cm-1": 627, "optical_frequencies_at_gamma_cm-1": [-333, -333, 86, 91, 91, 103, 159, 159, 192, 217, 217, 217, 248, 248, 249, 249, 265, 524, 536, 536, 623], "frequencies_at_zone_boundary_cm-1": {"q = (1/2, 0, 1/2)": [-401, -343, 59, 67, 73, 75, 95, 95, 122, 156, 160, 199, 205, 218, 227, 243, 251, 261, 277, 280, 530, 549, 612, 614], "q = (0, 1/2, 1)": [-359, -227, 54, 63, 72, 81, 108, 109, 110, 129, 150, 188, 223, 229, 237, 247, 248, 263, 273, 350, 531, 552, 578, 612], "q = (0, 0, 3/2) ≡ (0, 1, 1/2)": [-244, -244, 77, 88, 88, 96, 102, 102, 142, 142, 155, 171, 213, 232, 232, 259, 259, 299, 331, 331, 541, 541, 543, 612]}, "dispersion_cm-1": {"(ζ, 0, 0)": {"ζ = 0": [-333, -333, 0, 0, 0, 86, 91, 103, 131, 159, 159, 192, 217, 217, 225, 248, 248, 249, 254, 265, 524, 536, 609, 623], "ζ = 3/8*": [-348, -310, 39, 48, 71, 100, 105, 111, 117, 140, 151, 196, 201, 223, 235, 246, 250, 262, 268, 279, 535, 542, 607, 614], "ζ = 3/4*": [-334, -300, 60, 72, 78, 96, 103, 114, 123, 131, 136, 193, 210, 230, 240, 249, 258, 269, 284, 297, 544, 562, 586, 614], "ζ = 9/8*": [-333, -301, 65, 71, 74, 98, 105, 118, 123, 125, 135, 193, 214, 231, 237, 254, 258, 275, 278, 300, 551, 567, 578, 615], "ζ = 3/2": [-359, -227, 54, 63, 72, 81, 108, 109, 110, 129, 150, 188, 223, 229, 237, 247, 248, 263, 273, 350, 531, 552, 578, 612]}, "(ζ, ζ, 0)": {"ζ = 0": [-333, -333, 0, 0, 0, 86, 91, 103, 131, 159, 159, 192, 217, 217, 225, 248, 248, 249, 254, 265, 524, 536, 609, 623], "ζ = 1/6*": [-350, -311, 30, 38, 59, 95, 102, 107, 124, 144, 155, 194, 209, 215, 235, 243, 248, 260, 263, 275, 534, 537, 608, 617], "ζ = 1/4*": [-359, -286, 42, 49, 79, 94, 107, 108, 119, 134, 154, 200, 203, 212, 243, 244, 249, 263, 268, 290, 534, 545, 604, 613], "ζ = 1/3*": [-362, -258, 51, 57, 88, 90, 98, 107, 120, 131, 153, 194, 211, 215, 241, 248, 250, 264, 271, 314, 532, 550, 594, 612], "ζ = 1/2": [-359, -227, 54, 63, 72, 81, 108, 109, 110, 129, 150, 188, 223, 229, 237, 247, 248, 263, 273, 350, 531, 552, 578, 612]}, "(0, 0, ζ)": {"ζ = 0": [-333, -333, 0, 0, 0, 86, 91, 91, 146, 159, 159, 192, 217, 217, 217, 248, 248, 249, 249, 285, 536, 536, 598, 623], "ζ = 3/8*": [-374, -374, 11, 11, 51, 92, 92, 92, 121, 155, 155, 201, 215, 224, 224, 247, 247, 252, 252, 281, 546, 546, 590, 626], "ζ = 1/2*": [-385, -385, 20, 20, 70, 92, 92, 94, 111, 151, 151, 203, 213, 227, 227, 249, 249, 254, 254, 278, 552, 552, 587, 627], "ζ = 3/4*": [-372, -372, 47, 47, 77, 98, 98, 101, 115, 140, 140, 202, 213, 232, 232, 253, 253, 263, 263, 275, 560, 560, 586, 624], "ζ = 9/8*": [-289, -289, 68, 80, 80, 104, 104, 114, 130, 130, 133, 188, 214, 234, 234, 258, 258, 288, 299, 299, 555, 555, 569, 614], "ζ = 3/2": [-244, -244, 77, 88, 88, 96, 102, 102, 142, 142, 155, 171, 213, 232, 232, 259, 259, 299, 331, 331, 541, 541, 543, 612]}}, "density_of_states": {"bin_width_cm-1": 40, "percent_of_modes": [1, 10, 14, 11, 4, 12, 17, 3, 1, 0, 0, 0, 0, 8, 3, 5], "percent_imaginary": 8.3}, "mean_frequency_cm-1": null, "zero_point_energy_meV_per_atom": null, "vibrational_entropy_J_per_K_mol_atoms": null, "isochoric_heat_capacity_J_per_K_mol_atoms": null}, "ground_state": {"method": "r²SCAN", "program": "our DFT code", "energy_above_hull_meV_per_atom": 0, "magnetic_order": "ferromagnetic", "kind_of_order_is_decided_in_this_method": false}, "notes_on_the_results": {"notes": ["There are imaginary modes at 4 of the 4 wavevectors that were calculated. The lowest calculated mode is 401i cm⁻¹ at q = (1/2, 0, 1/2). It has 100% of its kinetic energy on F. F moves furthest. So the crystal, as calculated, would distort at 0 K.", "The optical frequencies at Γ are without the shift of the longitudinal modes, which takes none above the highest.", "The sums over the modes don't count as values, since they need every mode to be real. With every imaginary mode, which is 8.3% of all, taken as a real one of the same size, the sums over the zone give a mean frequency of 251 cm⁻¹, a zero-point energy of 46.7 meV per atom, and at 298 K an entropy of 27.9 and a heat capacity of 21.5 J/(K·mol of atoms). The lowest gap in the spectrum runs from 163 to 171 cm⁻¹.", "In a magnet with a gap, an imaginary mode of over half the spectrum's highest frequency may mean that the electrons' calculated state is itself unstable, or nearly so, to another order of charges or orbitals. Its size may then be far off, and it needn't show that the real crystal distorts.", "The forces are those of its calculated ferromagnetic order at 0 K.", "The remaining notes are on the crystal's structure and ground state.", "The magnetic order is undecided, since the lowest states are too close to rank with confidence.", "Without a U, the gap in r²SCAN of a compound with moments on an open d shell can be several times too narrow.", "By the formula's charges, its Os has four 5d electrons, and in an octahedron spin–orbit coupling usually leaves such an ion with no moment (J = 0). So the real crystal may well have no moments on Os, and no order of them. In our tests K₂OsBr₆ and Ba₂YIrO₆ kept their moments even with the coupling, though both are really non-magnetic (Warzanowski et al., doi:10.1103/PhysRevB.108.125120, 2023; and Hammerath et al., arXiv:1707.06027, 2017)."]}, "run_times": {"this_property": ["Our DFT code, r²SCAN single point, 43 runs (spin-polarised): from 32 s (8 atoms, 576 k-points) to 1.7 min (16 atoms, 288 k-points) on 16 vCPUs (AMD EPYC), summing to 49 min.", "Our DFT code, PBEsol+U single point, 5 runs (8 atoms, spin-polarised): from 5 s (54 k-points, light settings) to 12 s (325 k-points) on 4 vCPUs (AMD EPYC), summing to 36 s.", "Our DFT code, PBEsol+U search for the lowest filling of the orbitals, 2 runs (8 atoms, 3×3×3 k-mesh, spin-polarised, light settings): 3 to 24 s each on 4 vCPUs (AMD EPYC).", "Our DFT code, PBEsol+U relaxation (8 atoms, 100 k-points, spin-polarised, 7 steps): 11 s on 4 vCPUs (AMD EPYC).", "Our DFT code, PBEsol+U single point with band energies, 2 runs (8 atoms, 325 k-points, spin-polarised): 14 s (bands at 45 k-points) and 19 s (bands at 110 k-points) on 4 vCPUs (AMD EPYC).", "Our DFT code, PBEsol+U DFPT permittivity and Born charges with their ground state (8 atoms, 250 k-points, further k-points of its own for the field's response, spin-polarised): 62 s on 16 vCPUs (AMD EPYC).", "phonopy, phonon spectrum and thermal properties from given force constants (8 atoms): 2 s on 4 vCPUs (AMD EPYC).", "phonopy, phonon density of states from given force constants (8 atoms): 2 s on 4 vCPUs (AMD EPYC).", "phonopy, phonon dispersion from given force constants (8 atoms): 2 s on 4 vCPUs (AMD EPYC).", "Together these used 14 vCPU-hours."]}}